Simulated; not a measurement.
{"formula": "CaMg6Zn2", "space_group": "P4/mmm", "property": "electric field gradients and quadrupole couplings", "method": {"name": "r²SCAN", "program": "dft", "known_error": "In our tests on 74 crystals, 83 quadrupole couplings of various elements lay typically 10% from the measured ones, and within 25% four times in five, though small ones can be far off."}, "notes": ["The gradients are for atoms at rest. Vzz is the tensor's principal value of largest size. A coupling is the size of eQVzz/h, for the isotope's tabulated quadrupole moment Q (Stone, IAEA, INDC(NDS)-0833, 2021). A site's number counts its element's sites in the structure's order."], "caution": "Some of these results are doubtful; see the notes after them.", "values": {"sites": {"Ca": {"Vzz_1e21_V_per_m2": 0.65, "asymmetry": 0.0, "isotope": "43Ca", "quadrupole_coupling_size_MHz": 0.643, "highest_NQR_line_MHz": 0.138}, "Mg1": {"Vzz_1e21_V_per_m2": null}, "Mg2": {"Vzz_1e21_V_per_m2": 0.1, "asymmetry": 0.0, "isotope": "25Mg", "quadrupole_coupling_size_MHz": 0.467, "highest_NQR_line_MHz": 0.14}, "Mg3": {"Vzz_1e21_V_per_m2": 0.51, "asymmetry": 0.57, "isotope": "25Mg", "quadrupole_coupling_size_MHz": 2.47, "highest_NQR_line_MHz": 0.701}, "Zn": {"Vzz_1e21_V_per_m2": -2.01, "asymmetry": 0.0, "Vzz_axis": "along c (towards a neighbouring Zn)", "isotope": "67Zn", "quadrupole_coupling_size_MHz": 5.92, "highest_NQR_line_MHz": 1.78}}}, "structure": {"cell": {"a": 4.404, "c": 10.43}, "sites": [["Ca", "1a", 0, 0, 0], ["Mg", "1b", 0, 0, 0.5], ["Mg", "1d", 0.5, 0.5, 0.5], ["Mg", "4i", 0, 0.5, 0.2794], ["Zn", "2h", 0.5, 0.5, 0.1173]], "relaxed_in": "r²SCAN", "starting_structure": "a calculated one from the Alexandria database"}, "ground_state": {"method": "r²SCAN", "program": "dft", "energy_above_hull_meV_per_atom": 14, "magnetic_order": "none"}, "notes_on_the_results": {"notes": ["In 10²¹ V/m², Vzz comes out as −0.3 (asymmetry 0.00) at Mg1. That isn't given as a value, since it changes much with the k-points.", "At Zn, a coarser mesh of k-points changes the gradient by 11%.", "At Ca, Mg2 and Mg3, a coarser mesh of k-points may change the gradient by up to a quarter, or by 0.04 × 10²¹ V/m² where it is small."]}, "run_times": {"this_property": ["r²SCAN single point with electric field gradients (9 atoms, 1,960 k-points): 15 s on 16 vCPUs (AMD EPYC).", "r²SCAN single point with electric field gradients (9 atoms, 968 k-points): 19 s on 4 vCPUs (AMD EPYC).", "Together these used 5.3 vCPU-minutes."]}}